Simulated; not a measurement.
{"formula": "BaTi5O11", "space_group": "P2_1/c", "property": "point defect", "of": {"defect": "interstitial O"}, "method": {"name": "HSE06 supercell at one k-point, with the atoms relaxed from where r²SCAN left them after a search in PBEsol, and corrected for its size, with r²SCAN's changes of energy in a larger supercell of 272 atoms", "program": "VASP 6.6.1, with our DFT code for the band gap and the permittivities, and pydefect 0.10.1 for the correction", "known_error": "This sort of defect wasn't checked systematically, but donors' levels deeper than 0.1 eV were 0.3 eV from measured ones on average, and anion vacancies' 0.5 eV; those tests had no larger supercell and no relaxation in the hybrid."}, "notes": ["Charges from +4 to −2 were calculated, in a supercell of 136 atoms whose images lie 9.9 Å apart. There, at one mean-value k-point, away from Γ, VASP relaxed 143 defect structures with PBEsol, and then, with r²SCAN, the best at each charge that the defect held. A relaxation stops, often at its first step in the second functional, once it is predicted to gain under 4 meV more in the first or 8 meV in the second, and that gain is counted. One that runs out of steps may have up to 50 meV left. The size correction (after Kumagai and Oba) uses a static permittivity of 41 to 60 by axis.", "Each charge's spin was chosen at a k-point that splits degenerate levels, and in PBEsol unless another came close there, so a higher one may be the true one. Only its likeliest places were calculated, so a lower one may have been missed. Only the nearest neighbours are listed, so longer bonds may be left out.", "In such a compound of Ti, HSE06's gap may be too wide as well as too narrow, and the levels' depths err with it.", "The remaining notes are on the crystal's structure and ground state.", "In a wide-gap oxide of Ti, V, Nb, Ta, Mo or W, the gap in r²SCAN is typically 0 to 15% below the measured edge of absorption, by our tests."], "structure": {"cell": {"a": 7.545, "b": 14.091, "c": 9.939, "beta": 130.28}, "sites": [["Ba", "4e", 0.0344, 0.0823, 0.2346], ["Ti", "4e", 0.0239, 0.661, 0.6559], ["Ti", "4e", 0.2395, 0.1758, 0.6894], ["Ti", "4e", 0.295, 0.6611, 0.0512], ["Ti", "4e", 0.4764, 0.5095, 0.7314], ["Ti", "4e", 0.4906, 0.1743, 0.07], ["O", "4e", 0.0195, 0.6037, 0.84], ["O", "4e", 0.0123, 0.7477, 0.0063], ["O", "4e", 0.2114, 0.5716, 0.6713], ["O", "4e", 0.2346, 0.2394, 0.8709], ["O", "4e", 0.2474, 0.0871, 0.0254], ["O", "4e", 0.2666, 0.7412, 0.8749], ["O", "4e", 0.2809, 0.0833, 0.5835], ["O", "4e", 0.2991, 0.5909, 0.2281], ["O", "4e", 0.4799, 0.2412, 0.2428], ["O", "4e", 0.4988, 0.0979, 0.9119], ["O", "4e", 0.5063, 0.5745, 0.1065]], "relaxed_in": "r²SCAN", "starting_structure": "a measured one from the Crystallography Open Database"}, "values": {"host_band_gap_eV": 4.37, "stable_charges": [4, 3, 1, 0, -2], "transition_levels": [{"charges": "+4/+3", "above_valence_band_eV": 1.11, "below_conduction_band_eV": 3.26}, {"charges": "+3/+1", "above_valence_band_eV": 1.48, "below_conduction_band_eV": 2.89}, {"charges": "+1/0", "above_valence_band_eV": 1.54, "below_conduction_band_eV": 2.83}, {"charges": "0/-2", "above_valence_band_eV": 2.7, "below_conduction_band_eV": 1.66}]}, "ground_state": {"method": "r²SCAN", "program": "our DFT code", "energy_above_hull_meV_per_atom": 1, "magnetic_order": "none"}, "notes_on_the_results": {"notes": ["VASP then relaxed the perfect cell and eight of the defect's structures in HSE06, on the same lattice. The perfect cell's atoms moved by up to 0.05 Å, which gained 0.20 eV, and the defect's structures were given the same moves beforehand. The valence-band top is the perfect cell's highest level, moved by r²SCAN's step from its k-point to the true top. The gap of 4.37 eV is HSE06's by our DFT code on r²SCAN's structure, plus the 0.08 eV by which relaxing widened it at the cell's k-point.", "With r²SCAN, VASP also relaxed the states that are stable or nearly so in a larger supercell, of 272 atoms whose images lie 15.3 Å apart, and corrected them likewise. That changed their energies by −0.03 eV at +4, −0.03 eV at +3, +0.02 eV at +2, 0.00 eV at +1, −0.01 eV at 0, −0.01 eV at −1 and +0.01 eV at −2. HSE06 wasn't run in that cell, and its energies at those charges are given the same changes.", "As the Fermi level rises through the gap, the defect's charge goes from +4 to +3, then +1, then 0, then −2. (+4/+3) lies 1.11 eV above the valence-band top and 3.26 eV below the conduction-band bottom. (+3/+1) lies 1.48 eV above the valence-band top and 2.89 eV below the conduction-band bottom. It takes more than one electron at once (negative U), and there the charge +2 lies 0.19 eV higher. (+1/0) lies 1.54 eV above the valence-band top and 2.83 eV below the conduction-band bottom. (0/−2) lies 2.70 eV above the valence-band top and 1.66 eV below the conduction-band bottom. It takes more than one electron at once (negative U), and there the charge −1 lies 0.47 eV higher.", "Counting from the valence-band top, the study from r²SCAN's energies, in HSE06's gap of 4.29 eV on r²SCAN's structure, has (+4/+3) at 0.84 eV; (+3/0) at 1.32 eV; (0/−2) at 2.63 eV.", "At a charge of −2, it has 2 Ti at 1.86 Å, 1 O at 2.20 Å and 1 Ba at 2.45 Å, and one O atom has moved 0.9 Å away from it. At a charge of 0, it has 1 O at 1.43 Å, and one O atom has moved 0.8 Å away from it. At a charge of +1, with one unpaired electron and 89% of the atoms' spin on two O, it has 1 O at 1.30 Å, and one O atom has moved 0.8 Å away from it. At a charge of +3, with one unpaired electron and 83% of the atoms' spin on two O, it has 2 O at 1.29 to 1.36 Å. At a charge of +4, it has 2 O at 1.41 to 1.44 Å, and one O atom has moved 1.5 Å off its site.", "The defect's own relaxation in HSE06 gained 0.18 eV at +4, 0.12 eV at +3, 0.14 eV at +2, 0.04 eV at +1, 0.04 eV at 0, 0.07 eV at −1 and 0.04 eV at −2.", "The following capture's numbers are only for information, and aren't settled, since one of its two states isn't counted as stable. At a charge of −2 the defect can capture a hole from the valence-band top, which frees 2.23 eV. The atoms then move, by 2.3 amu^½ Å in mass-weighted distance, and give 1.48 eV to phonons, so the emission peaks at 0.75 eV. Of that relaxation, 0.25 eV is the correction for the cell's size, mostly for the ions' polarisation beyond it. The motion and its forces are only those within the cell. By the forces that set off that motion, the phonons' mean energy is 59 meV, and so the Huang–Rhys factor is 25. That makes the band 0.70 eV wide at half its height in the cold, and 0.77 eV at 300 K. The two states' parabolas cross 0.09 eV up, which is the classical barrier to capture without light. Any error in HSE06's gap passes into these energies. This capture is at the level (−1/−2), 2.23 eV above the valence-band top and 2.13 eV below the conduction-band bottom. That isn't among the levels above, since the state at a charge of −1 misses being stable by 0.47 eV where it comes nearest. In that state, with one unpaired electron and 86% of the atoms' spin on two O, it has 2 Ti at 1.93 to 1.95 Å, 1 O at 1.94 Å and 1 Ba at 2.56 Å, and one O atom has moved 0.7 Å away from it."]}, "run_times": {"this_property": ["Our DFT code, r²SCAN single point (68 atoms, 12 k-points): 27 s on 4 vCPUs (Intel Xeon 6975P-C).", "Our DFT code, HSE06 single point with band energies (68 atoms, 8 k-points, bands at 4 k-points): 9.8 min on 32 vCPUs (Intel Xeon).", "Our DFT code, r²SCAN single point with band energies (68 atoms, 24 k-points, bands at 4 k-points): 56 s on 4 vCPUs (AMD EPYC 9R45).", "Our DFT code, r²SCAN DFPT Γ-point phonons, permittivity and Born charges with their ground state (68 atoms, 12 k-points, further k-points of its own for the field's response): 8.8 min on 16 vCPUs (AMD EPYC).", "pydefect, finite-size charge corrections, 139 runs: 2 to 7 s each on 4 vCPUs, summing to 6.8 min.", "Its runs, timed or not, include those on the perfect crystal, and the semilocal search for the defect's structures."]}}